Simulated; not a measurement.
{"formula": "Cs3NpSe4", "space_group": "Cmmm", "property": "magnetic ground state among collinear orders", "method": {"name": "r²SCAN+rVV10", "program": "dft", "known_error": "On compounds of Ce, Yb and the actinides in our tests, it told rightly whether a magnet has a net moment or is an antiferromagnet in 29 of 41, and gave moments to 30 of 43 that have no magnetic order."}, "notes": ["The moments are spins alone, and a site's is that within a sphere whose radius is about 0.4 of its atom's shortest bond.", "A label such as Se2 counts that element's sites, in the structure's order.", "The values with spin–orbit coupling rest on a further run, with no atom moved and the spins started along c. All the others leave it out. A small change in an actinide's spin doesn't show that the coupling matters little.", "A partly filled 5f shell has several states in r²SCAN, and a calculation can end in one that is up to 0.1 eV per atom above the lowest, with another gap and another ranking of the magnetic orders.", "The moments on neptunium are the spins alone, without the orbital moment, which opposes the spin and is usually as large or larger. The real moments on neptunium, and their order, may be quite different, or they may vanish.", "r²SCAN puts the filled 5f levels of neptunium too high and the empty ones too low, so the real gap may be much wider than r²SCAN's."], "caution": "Some of these results are doubtful; see the notes after them.", "values": {"magnetic_order": "antiferromagnetic", "kind_of_order_is_decided_in_this_method": true, "net_moment_μB_per_formula_unit": 0.0, "site_moments_μB": {"Np": [2.61, -2.61], "Se2": [0.17, -0.17]}, "with_spin_orbit": {"sizes_of_spin_moments_μB": {"Np": 2.38, "Se": {"from": 0.0, "to": 0.15}}}, "without_it_on_the_same_k_points": {"sizes_of_spin_moments_μB": {"Np": 2.61, "Se": {"from": 0.0, "to": 0.17}}}}, "structure": {"cell": {"a": 9.945, "b": 14.046, "c": 4.411}, "sites": [["Cs", "2a", 0, 0, 0], ["Cs", "4f", 0.25, 0.25, 0.5], ["Np", "2b", 0.5, 0, 0], ["Se", "4h", 0.3091, 0, 0.5], ["Se", "4i", 0, 0.3125, 0]], "relaxed_in": "r²SCAN+rVV10", "starting_structure": "a calculated one from the Alexandria database"}, "ground_state": {"method": "r²SCAN+rVV10", "program": "dft", "energy_above_hull_meV_per_atom": 99}, "notes_on_the_results": {"notes": ["By their coarse meshes of k-points, the list's energies can be several meV off.", "Spins are opposed in all of the Np–Np pairs at 4.41 Å.", "This is the lowest state found from eight collinear starts. The list's distances and energies, per Np, are from rougher runs with fewer k-points, on the structure relaxed from parallel spins. With the two compared states relaxed and with the full k-points, this state lies 15.5 meV per Np below parallel spins. The list leaves out further states, from +4.1 up.", "The ground state's band edges weren't searched for again with spin–orbit coupling, so its gap with that may be too wide."]}}